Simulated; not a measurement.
{"subject": "A step of wet etching: the Si–O bond of Si(CH₃)₃–OSi(OH)₃, attacked in water by water, helped by ethylenediamine, with 3 further water molecules", "context": "The cluster is a free molecule that stands for one site of a silylated oxide or low-k film, with no lattice to hold it. The etchant is met in amine etchants and strippers. Clusters and etchants are crossed systematically, so this needn't be a workable etch, and one step's rate isn't a film's etch rate.", "cluster_smiles": "C[Si:1](C)(C)[O:2][Si](O)(O)O", "etchant_smiles": "[OH2:3].NCCN", "numbered_atoms": "1 is the centre, 2 leaves it, and 3 or an atom like it attacks. Protons on N, O, S and halogens are free to move, so the names are of the starting forms.", "total_charge": 0, "method": {"search": "A learned potential (OrbMol-v2), with a correction for the solvent that we fitted to DFT, searched at random for the complexes, intermediates and saddles, with protons passing directly or by way of the other molecules. It kept only paths on which the named etchant breaks the named bond, though a water may bind the centre too, and which leave the cluster's other bonds whole. So an attack by another of the molecules, on another bond or on a capping group may be faster. Most of that search ran on a quicker network that we taught to copy the potential, which then refined the lowest. All structures are closed shells, so no path by way of radicals, or of the solid's own electrons and holes, was searched.", "structures_and_vibrations": "B3LYP-D4 in PySCF, in a C-PCM continuum of water with SMD's radii (but at least 2 Å for metals), then converged the lowest candidates, followed each saddle downhill to both its ends by relaxations in short steps, and gave the vibrations, by differences of its forces. Its basis is def2-SVP on H to F, and def2-TZVP on heavier atoms without the main groups' f functions, with diffuse functions on N, chalcogens and halogens. Every structure, vibration and energy here is from DFT or beyond. ", "energies": "Final energies are single points by PySCF, in the def2-TZVPD basis with density fitting, in SMD's continuum of water at 25 °C, with SMD18's radii for Br and I and at least 2 Å for each metal. Elements past Kr have def2's scalar-relativistic core potentials, and there is no other relativity, no spin–orbit coupling and no counterpoise correction. The second continuum is C-PCM, with 1.2 times the van der Waals radii (1.32 Å for H, and at least 2.4 Å for metals) and no surface tensions. The values in a vacuum are on the same structures. There most ions with two or more negative charges don't bind their last electrons, which only the basis holds in. CCSD(T) is a composite estimate of its basis limit in a vacuum, with ωB97M-V's solvation energy added: Hartree–Fock in quadruple zeta, MP2's correlation extrapolated from triple and quadruple zeta (both by PySCF), and Psi4's DLPNO-CCSD(T) less its local MP2 in triple zeta, with its normal cut-offs, but for a tight one on pairs and looser ones on triples. The bases are jun-cc-pV(n+d)Z for H, B to F and Al to Cl, cc-pwCVnZ for the d block, and aug-cc-pwCVnZ less its highest diffuse shell for the heavier p block, with core potentials from Cu on. The d block's outer cores and the heavier p block's d shells are correlated, and other cores are frozen. On 14 small reactions of ours, the local approximation was 0.014 eV (0.6% of their mean size) from canonical CCSD(T) on average, and at most 0.04 eV (3%), and bound every complex a little too weakly.", "charges_and_bond_orders": "Charges, Wiberg's bond orders (both in intrinsic atomic orbitals) and frontier levels are ωB97M-V's in SMD. Atoms are numbered by their lines in that point's own structure, and angles are in degrees.", "free_energies": "A free energy adds to each method's energy the zero-point and thermal terms of a rigid rotor and harmonic oscillator, with Grimme's free-rotor entropy for soft modes, at 1 mol/L. Each state is the lowest arrangement that was found for it, with no symmetry number or entropy of conformers, so values are for one bond. Changes of conformer and of hydrogen bonds, the moves of protons away from an intermediate's centre or within the reactants' and products' complexes, and a metal's uptake of water are all taken to be fast.", "barriers_and_rates": "The barrier is the largest rise in free energy along the path, from the separate reactants, their complex, or any intermediate that is reached before that rise's top. B3LYP-D4, with estimated thermal terms, judges which minima off the path are so reached. But where such a minimum seemed deep enough to raise the barrier, and its way in lay within about 30 kJ/mol of that top, ωB97M-V at 25 °C settles it for all methods. Every method's barrier is along the path that is lowest by ωB97M-V, which needn't be its own lowest. Rates are Eyring's, with no tunnelling or recrossing. The continuum is that of pure water at 25 °C at every temperature, which is a rough stand-in for a hot or concentrated bath, and its own entropy is counted in the energy. Bringing molecules together costs a gas's entropy here, so a barrier from the separate reactants probably grows too fast with temperature, by roughly 15 kJ/mol in 100 K, and these rates give no reliable activation energy."}, "known_errors": "These calculations missed their check against measurements, in every method. On 31 measured rates of molecules in water, ωB97M-V's barriers are 13 kJ/mol (17%) off on average, which is over a hundredfold in rate. It orders 49 of 53 clearly different pairs of molecules' rates rightly, but its differences are about as far off as the measured ones are large. Against 19 etch rates of Si, Ge and their compounds, each taken as one site's barrier, it's 27 kJ/mol (30%) off, and orders only 16 of 21 clear pairs rightly, so it doesn't predict selectivities. Its 22 activation energies are 30 kJ/mol (51%) too low on average. No molecule tested an oxidation, fluoride's attack on Si, or any bond of Si or Ge but Si–O, and nothing tested HfO₂, ZrO₂, a low-k film or any III–V compound but AlN. For Si–O bonds, ωB97M-V's barriers are 13 kJ/mol (19%) too high on average for four methylsiloxanes with H₃O⁺ and OH⁻, but 30 (30%) too low against six etch rates of silica. Water's own path also runs in such a bath, so a barrier above water's doesn't mean that this etchant slows the step. In our own tests, three new searches in place of the one, with an earlier and less thorough way of following them up, moved 102 barriers by 4 kJ/mol (6%) on average, 13 of them by over 10, and by at most 26. Converging and vibrating the structures again in a triple-zeta basis on every atom moved 21 smaller cases' barriers by 1.2 kJ/mol (1.4%) on average, and by at most 4. The forces leave out the grid's response. Adding it, on a finer grid, moved 34 structures' free energies by 0.3 kJ/mol on average (0.4% of a typical barrier), and by at most 3.", "separate_reactants": {"about": "The zero of every level is the cluster alone at 1 mol/L, and the etchant together with its waters at 1 mol/L, each in the continuum.", "cluster": {"centre": "Si2", "centre's_charge": 1.6, "centre's_neighbours": [{"atoms": "Si2–O5", "group": "O(Si), which leaves", "length_ang": 1.676, "bond_order": 0.69, "charge": -1.01, "hydrogen_bonds_accepted": 0}, {"atoms": "Si2–C1", "group": "CH₃", "length_ang": 1.861, "bond_order": 0.84, "charge": -0.91, "angle_from_the_leaving_atom": 106}, {"atoms": "Si2–C3", "group": "CH₃", "length_ang": 1.864, "bond_order": 0.83, "charge": -0.92, "angle_from_the_leaving_atom": 108}, {"atoms": "Si2–C4", "group": "CH₃", "length_ang": 1.864, "bond_order": 0.83, "charge": -0.92, "angle_from_the_leaving_atom": 108}], "highest_filled_eV": -10.325, "lowest_empty_eV": 0.655, "imaginary_modes_counted_as_real_per_cm": ["32i"]}, "etchant_with_its_waters": {"molecules": "C₂H₈N₂ + 4 H₂O", "highest_filled_eV": -9.673}}, "mechanism": "associative: the centre takes a new group, and the bond breaks afterwards", "lowest_path_found": [{"point": "the reactants' complex", "molecules": "Si₂C₃H₁₁O₄⁻ + C₂H₉N₂⁺ + 4 H₂O", "free_energy_at_25_C_kJ_per_mol": {"ωB97M-V": 3.5, "PBE0-D3(BJ)": -5.1, "r²SCAN-D4": -7.6, "LC-ωPBE-D3(BJ)": 0.5, "ωB97M-V in C-PCM": 7.5}, "energy_without_thermal_terms_by_ωB97M-V_kJ_per_mol": -68.1, "centre": "Si2", "centre's_charge": 1.59, "centre's_neighbours": [{"atoms": "Si2–O5", "group": "O(Si), which leaves", "length_ang": 1.662, "bond_order": 0.73, "charge": -1.01, "hydrogen_bonds_accepted": 0}, {"atoms": "Si2–C1", "group": "CH₃", "length_ang": 1.868, "bond_order": 0.82, "charge": -0.91, "angle_from_the_leaving_atom": 109}, {"atoms": "Si2–C3", "group": "CH₃", "length_ang": 1.868, "bond_order": 0.82, "charge": -0.92, "angle_from_the_leaving_atom": 109}, {"atoms": "Si2–C4", "group": "CH₃", "length_ang": 1.866, "bond_order": 0.83, "charge": -0.91, "angle_from_the_leaving_atom": 107}]}, {"point": "saddle 1", "what": "Between the two ends of its descents, Si2–O17 forms.", "unstable_mode_per_cm": "117i", "that_mode_mostly_changes": ["Si2–O17"], "free_energy_at_25_C_kJ_per_mol": {"ωB97M-V": 89.0, "PBE0-D3(BJ)": 89.4, "r²SCAN-D4": 83.8, "LC-ωPBE-D3(BJ)": 87.6, "ωB97M-V in C-PCM": 97.9}, "energy_without_thermal_terms_by_ωB97M-V_kJ_per_mol": 25.6, "centre": "Si2", "centre's_charge": 1.52, "centre's_neighbours": [{"atoms": "Si2–O5", "group": "O(Si), which leaves", "length_ang": 1.758, "bond_order": 0.56, "charge": -1.01, "hydrogen_bonds_accepted": 1}, {"atoms": "Si2–C1", "group": "CH₃", "length_ang": 1.872, "bond_order": 0.85, "charge": -0.89, "angle_from_the_leaving_atom": 101}, {"atoms": "Si2–C3", "group": "CH₃", "length_ang": 1.877, "bond_order": 0.84, "charge": -0.87, "angle_from_the_leaving_atom": 96}, {"atoms": "Si2–C4", "group": "CH₃", "length_ang": 1.878, "bond_order": 0.85, "charge": -0.88, "angle_from_the_leaving_atom": 97}, {"atoms": "Si2–O17", "group": "OH", "length_ang": 2.522, "bond_order": 0.16, "charge": -0.92, "hydrogen_bonds_accepted": 2, "angle_from_the_leaving_atom": 172}]}, {"point": "intermediate 1", "what": "an adduct", "molecules": "Si₂C₃H₁₃O₅⁻ + C₂H₉N₂⁺ + 3 H₂O", "free_energy_at_25_C_kJ_per_mol": {"ωB97M-V": 73.8, "PBE0-D3(BJ)": 77.9, "r²SCAN-D4": 73.7, "LC-ωPBE-D3(BJ)": 73.9, "ωB97M-V in C-PCM": 80.7}, "energy_without_thermal_terms_by_ωB97M-V_kJ_per_mol": 1.3, "centre": "Si2", "centre's_charge": 1.5, "centre's_neighbours": [{"atoms": "Si2–O5", "group": "O(Si), which leaves", "length_ang": 1.942, "bond_order": 0.39, "charge": -1.03, "hydrogen_bonds_accepted": 1}, {"atoms": "Si2–C1", "group": "CH₃", "length_ang": 1.89, "bond_order": 0.82, "charge": -0.88, "angle_from_the_leaving_atom": 92}, {"atoms": "Si2–C3", "group": "CH₃", "length_ang": 1.896, "bond_order": 0.82, "charge": -0.88, "angle_from_the_leaving_atom": 88}, {"atoms": "Si2–C4", "group": "CH₃", "length_ang": 1.897, "bond_order": 0.82, "charge": -0.87, "angle_from_the_leaving_atom": 87}, {"atoms": "Si2–O17", "group": "OH", "length_ang": 1.895, "bond_order": 0.45, "charge": -0.86, "hydrogen_bonds_accepted": 2, "angle_from_the_leaving_atom": 174}]}, {"point": "saddle 2", "what": "Between the two ends of its descents, Si2–O5 breaks.", "unstable_mode_per_cm": "78i", "that_mode_mostly_changes": ["Si2–O5"], "free_energy_at_25_C_kJ_per_mol": {"ωB97M-V": 74.6, "PBE0-D3(BJ)": 79.1, "r²SCAN-D4": 75.1, "LC-ωPBE-D3(BJ)": 77.7, "ωB97M-V in C-PCM": 80.6}, "energy_without_thermal_terms_by_ωB97M-V_kJ_per_mol": 3.8, "centre": "Si2", "centre's_charge": 1.52, "centre's_neighbours": [{"atoms": "Si2–O5", "group": "O(Si), which leaves", "length_ang": 2.291, "bond_order": 0.21, "charge": -1.06, "hydrogen_bonds_accepted": 1}, {"atoms": "Si2–C1", "group": "CH₃", "length_ang": 1.886, "bond_order": 0.84, "charge": -0.87, "angle_from_the_leaving_atom": 83}, {"atoms": "Si2–C3", "group": "CH₃", "length_ang": 1.882, "bond_order": 0.83, "charge": -0.88, "angle_from_the_leaving_atom": 85}, {"atoms": "Si2–C4", "group": "CH₃", "length_ang": 1.885, "bond_order": 0.83, "charge": -0.89, "angle_from_the_leaving_atom": 83}, {"atoms": "Si2–O17", "group": "OH", "length_ang": 1.782, "bond_order": 0.57, "charge": -0.91, "hydrogen_bonds_accepted": 1, "angle_from_the_leaving_atom": 175}], "other_imaginary_modes_counted_as_real_per_cm": ["10i"]}, {"point": "the products' complex", "molecules": "SiC₃H₁₀O + SiH₃O₄⁻ + C₂H₉N₂⁺ + 3 H₂O", "free_energy_at_25_C_kJ_per_mol": {"ωB97M-V": 18.1, "PBE0-D3(BJ)": 9.9, "r²SCAN-D4": 6.0, "LC-ωPBE-D3(BJ)": 15.7, "ωB97M-V in C-PCM": 23.9}, "energy_without_thermal_terms_by_ωB97M-V_kJ_per_mol": -52.7, "centre": "Si2", "centre's_charge": 1.59, "centre's_neighbours": [{"atoms": "Si2–O5", "group": "O(Si), which leaves", "length_ang": 3.673, "bond_order": 0, "charge": -1.05, "hydrogen_bonds_accepted": 3}, {"atoms": "Si2–C1", "group": "CH₃", "length_ang": 1.871, "bond_order": 0.81, "charge": -0.92}, {"atoms": "Si2–C3", "group": "CH₃", "length_ang": 1.865, "bond_order": 0.83, "charge": -0.91}, {"atoms": "Si2–C4", "group": "CH₃", "length_ang": 1.87, "bond_order": 0.81, "charge": -0.92}, {"atoms": "Si2–O17", "group": "OH", "length_ang": 1.669, "bond_order": 0.75, "charge": -0.91, "hydrogen_bonds_accepted": 1}]}], "barrier": {"at_25_C_kJ_per_mol": {"ωB97M-V": 89.0, "PBE0-D3(BJ)": 94.5, "r²SCAN-D4": 91.4, "LC-ωPBE-D3(BJ)": 87.6, "ωB97M-V in C-PCM": 97.9}, "range_over_the_methods_kJ_per_mol": 10.3, "that_range_as_percent_of_ωB97M-V's_barrier": 12, "by_ωB97M-V_it_runs": "from the separate reactants to saddle 1", "its_parts_by_ωB97M-V_kJ_per_mol": {"energy_in_a_vacuum": 83.2, "the_continuum": -57.6, "zero_point_energy": 7.1, "thermal_enthalpy": -1.0, "minus_T_times_entropy": 57.3}, "the_same_rise_by_the_structures'_B3LYP-D4_kJ_per_mol": 82.1}, "rates": [{"celsius": 25, "barrier_by_ωB97M-V_kJ_per_mol": 89.0, "log10_of_the_rate_per_second_with_1_mol_per_L_of_etchant": {"ωB97M-V": -2.8, "PBE0-D3(BJ)": -3.8, "r²SCAN-D4": -3.2, "LC-ωPBE-D3(BJ)": -2.6, "ωB97M-V in C-PCM": -4.4}, "log10_of_the_dilute_rate_constant_from_the_separate_reactants_by_ωB97M-V_L_per_mol_s": -2.8}, {"celsius": 80, "barrier_by_ωB97M-V_kJ_per_mol": 100.1, "log10_of_the_rate_per_second_with_1_mol_per_L_of_etchant": {"ωB97M-V": -1.9, "PBE0-D3(BJ)": -2.0, "r²SCAN-D4": -1.2, "LC-ωPBE-D3(BJ)": -1.7, "ωB97M-V in C-PCM": -3.3}}], "net_reaction": {"about": "That bond's reaction with the neutral reagent, between separate molecules in the continuum with no explicit water, each at 1 mol/L but for water, which is pure. Against eight measured equilibria, ωB97M-V's net reactions are 28 kJ/mol (109%) too favourable for the four in which HF replaces a borate's OH, and 6 (47%) off on average for the rest.", "smiles": "C[Si](C)(C)O[Si](O)(O)O + O >> C[Si](C)(C)O + O[Si](O)(O)O", "free_energy_at_25_C_kJ_per_mol": {"ωB97M-V": 5.7, "PBE0-D3(BJ)": 6.3, "r²SCAN-D4": 4.5, "LC-ωPBE-D3(BJ)": 8.5, "CCSD(T)": 6.8, "ωB97M-V in C-PCM": 5.8}, "energy_without_thermal_terms_by_ωB97M-V_kJ_per_mol": 23.9}, "other_saddles_or_held_points": {"about": "These are the structures' own B3LYP-D4 energies, with no thermal terms, above the reactants' complex. None is on the paths above.", "list": [{"between": ["the reactants' complex", "the products' complex"], "is_a_saddle": true, "energy_kJ_per_mol": 127.2, "changing_bonds_ang": ["Si–O 2.21", "O–H 1.28", "O–H 1.15"]}]}, "starts_in_the_search": 11095, "series": ["Si–OSi(OH)₃, with OH or CH₃ on the centre, in which what changes is the number of CH₃ groups on the centre", "Si(CH₃)₃–OSi(OH)₃ with each etchant"], "structures_ang": {"the separate cluster": ["C 0.528 1.488 2.069", "Si 0.647 0.422 0.548", "C 1.447 1.340 -0.864", "C 1.530 -1.180 0.903", "O -0.928 0.057 0.106", "Si -1.859 -0.747 -0.932", "O -2.754 -1.910 -0.203", "O -0.844 -1.360 -2.069", "O -3.027 0.198 -1.583", "H 0.018 0.955 2.888", "H -0.031 2.415 1.860", "H 1.535 1.771 2.421", "H 0.890 2.262 -1.099", "H 1.481 0.718 -1.773", "H 2.481 1.623 -0.605", "H 1.024 -1.739 1.708", "H 1.561 -1.822 0.007", "H 2.569 -0.990 1.221", "H -2.290 -2.606 0.285", "H -1.220 -1.874 -2.798", "H -2.757 0.979 -2.088"], "the reactants' complex": ["C 2.502 1.313 1.802", "Si 2.989 0.030 0.534", "C 3.059 0.785 -1.174", "C 4.627 -0.742 0.985", "O 1.865 -1.194 0.535", "Si 0.294 -1.506 0.158", "O -0.112 -2.870 1.004", "O 0.191 -1.944 -1.423", "O -0.649 -0.254 0.499", "O -3.091 2.677 -0.950", "N -1.266 -0.158 -2.842", "C -2.719 -0.368 -2.928", "C -3.316 -1.003 -1.680", "N -3.136 -0.165 -0.461", "O -0.784 0.316 3.056", "O -0.107 -2.256 3.709", "O -0.455 2.115 -0.610", "H 3.264 2.108 1.865", "H 1.540 1.783 1.542", "H 2.400 0.858 2.801", "H 3.812 1.589 -1.218", "H 3.325 0.026 -1.928", "H 2.084 1.217 -1.452", "H 4.913 -1.518 0.256", "H 4.582 -1.209 1.983", "H 5.425 0.020 1.002", "H -0.088 -2.758 1.984", "H -0.360 -1.316 -1.999", "H -3.340 0.840 -0.639", "H -3.420 3.235 -0.230", "H -2.116 2.590 -0.786", "H -0.883 -0.031 -3.780", "H -1.054 0.706 -2.337", "H -3.258 0.570 -3.153", "H -2.920 -1.060 -3.759", "H -2.861 -1.982 -1.475", "H -4.394 -1.149 -1.835", "H -2.131 -0.220 -0.074", "H -3.760 -0.481 0.288", "H -0.056 0.929 3.236", "H -0.732 0.140 2.063", "H -0.319 -1.296 3.581", "H 0.789 -2.269 4.079", "H -0.452 1.218 -0.152", "H 0.118 2.684 -0.076"], "saddle 1": ["C 2.489 0.033 -1.854", "Si 1.042 0.498 -0.761", "C 1.447 1.349 0.862", "C -0.582 0.760 -1.669", "O 0.627 -1.055 -0.052", "Si 1.299 -2.388 0.560", "O 2.813 -2.139 1.160", "O 1.482 -3.444 -0.689", "O 0.374 -2.988 1.758", "O 3.921 3.201 -1.208", "N -2.241 -3.353 1.212", "C -2.747 -2.463 0.156", "C -2.991 -1.048 0.656", "N -1.787 -0.444 1.293", "O -0.444 3.914 -0.117", "O -2.127 2.337 1.304", "O 1.383 2.866 -1.559", "H 2.674 0.770 -2.647", "H 3.409 -0.064 -1.255", "H 2.296 -0.945 -2.327", "H 2.146 0.704 1.420", "H 0.538 1.445 1.477", "H 1.898 2.342 0.757", "H -1.278 1.381 -1.086", "H -0.428 1.258 -2.637", "H -1.066 -0.212 -1.852", "H 2.904 -1.550 1.924", "H 1.813 -4.332 -0.487", "H -0.625 -3.118 1.592", "H 2.919 3.057 -1.364", "H 4.287 2.309 -1.122", "H -2.216 -4.314 0.863", "H -2.882 -3.362 2.011", "H -2.008 -2.444 -0.661", "H -3.698 -2.819 -0.276", "H -3.803 -1.018 1.396", "H -3.271 -0.407 -0.190", "H -0.915 -0.665 0.764", "H -1.879 0.602 1.346", "H 0.283 3.495 -0.734", "H -0.935 4.532 -0.677", "H -2.126 2.728 2.190", "H -1.494 2.894 0.773", "H -1.649 -0.793 2.248", "H 1.146 2.887 -2.496"], "intermediate 1": ["C 2.406 -0.024 -1.905", "Si 1.021 0.744 -0.874", "C -0.687 0.808 -1.693", "C 1.407 1.308 0.895", "O 0.527 -0.973 -0.113", "Si 1.224 -2.296 0.442", "O 1.216 -3.401 -0.800", "O 0.470 -2.905 1.761", "O 2.777 -2.105 0.984", "O 3.949 3.199 -1.017", "N -2.198 -3.292 1.413", "C -2.738 -2.468 0.320", "C -2.962 -1.024 0.741", "N -1.736 -0.384 1.290", "O -0.382 4.004 -0.137", "O -2.112 2.432 1.317", "O 1.398 2.508 -1.456", "H 2.635 0.575 -2.801", "H 3.333 -0.079 -1.308", "H 2.162 -1.047 -2.230", "H -1.100 -0.194 -1.881", "H -0.643 1.350 -2.652", "H -1.405 1.352 -1.058", "H 2.148 0.623 1.337", "H 1.803 2.332 0.960", "H 0.513 1.252 1.534", "H 1.605 -4.268 -0.614", "H -0.532 -3.044 1.691", "H 3.421 -1.753 0.353", "H 2.998 2.934 -1.176", "H 4.414 2.359 -0.892", "H -2.191 -4.274 1.126", "H -2.810 -3.245 2.232", "H -2.028 -2.503 -0.521", "H -3.704 -2.847 -0.056", "H -3.747 -0.950 1.507", "H -3.278 -0.437 -0.132", "H -0.876 -0.601 0.710", "H -1.848 0.655 1.332", "H 0.288 3.476 -0.667", "H -0.884 4.508 -0.795", "H -2.094 2.811 2.208", "H -1.473 2.979 0.792", "H -1.539 -0.709 2.242", "H 1.256 2.614 -2.408"], "saddle 2": ["C 1.844 1.304 0.663", "Si 1.453 1.097 -1.171", "C 2.621 0.068 -2.229", "C -0.286 1.298 -1.869", "O 0.651 -0.931 -0.469", "Si 1.259 -2.287 0.074", "O 2.727 -2.141 0.843", "O 1.548 -3.426 -1.103", "O 0.257 -3.034 1.158", "O -1.247 2.775 1.408", "N -2.379 -2.893 0.588", "C -2.777 -1.792 -0.303", "C -2.763 -0.438 0.390", "N -1.437 -0.082 0.958", "O 0.281 4.358 -0.288", "O -0.425 -1.508 3.363", "O 2.034 2.734 -1.569", "H 1.990 2.362 0.926", "H 1.085 0.881 1.331", "H 2.791 0.781 0.877", "H 3.379 -0.425 -1.599", "H 3.153 0.687 -2.970", "H 2.077 -0.724 -2.766", "H -0.926 1.862 -1.174", "H -0.234 1.885 -2.802", "H -0.778 0.341 -2.089", "H 2.819 -1.387 1.442", "H 1.959 -3.094 -1.915", "H -0.739 -2.994 0.938", "H -0.700 3.326 0.795", "H -2.120 3.196 1.406", "H -2.547 -3.786 0.118", "H -2.968 -2.904 1.425", "H -2.085 -1.776 -1.160", "H -3.794 -1.933 -0.709", "H -3.503 -0.405 1.204", "H -3.031 0.335 -0.343", "H -0.623 -0.390 0.329", "H -1.366 0.944 1.108", "H 0.963 3.817 -0.774", "H 0.790 5.006 0.221", "H 0.326 -0.998 3.700", "H -0.041 -2.106 2.680", "H -1.267 -0.535 1.872", "H 2.028 2.931 -2.517"], "the products' complex": ["C -1.149 2.706 -0.019", "Si 0.700 2.919 0.164", "C 1.319 4.298 -0.930", "C 1.115 3.239 1.959", "O 0.853 -0.706 0.736", "Si 1.682 -2.044 0.461", "O 0.660 -3.280 0.064", "O 2.775 -1.871 -0.764", "O 2.541 -2.607 1.763", "O 1.977 0.079 -2.552", "N -1.265 -0.711 -0.991", "C -2.585 -0.944 -0.343", "C -2.802 -2.392 0.069", "N -1.803 -2.875 1.034", "O -0.791 -0.366 2.790", "O -0.286 -2.977 -2.519", "O 1.491 1.540 -0.344", "H -1.515 1.873 0.604", "H -1.678 3.620 0.298", "H -1.428 2.500 -1.067", "H 0.841 5.255 -0.661", "H 2.410 4.423 -0.832", "H 1.093 4.093 -1.990", "H 0.611 4.150 2.322", "H 0.786 2.397 2.591", "H 2.201 3.369 2.101", "H -0.286 -3.156 0.445", "H 2.534 -1.213 -1.462", "H 3.233 -2.025 2.112", "H 2.700 0.445 -3.083", "H 1.802 0.753 -1.846", "H -0.467 -0.694 -0.287", "H -1.038 -1.444 -1.694", "H -2.646 -0.270 0.522", "H -3.368 -0.657 -1.058", "H -2.768 -3.039 -0.822", "H -3.829 -2.449 0.471", "H -1.738 -2.237 1.834", "H -2.100 -3.779 1.407", "H -0.250 -0.336 3.592", "H -0.138 -0.505 2.044", "H 0.441 -2.732 -3.112", "H 0.152 -3.215 -1.667", "H 1.264 0.671 0.131", "H -1.254 0.193 -1.473"]}, "run_times": ["search by a learned potential (OrbMol-v2) plus a model of solvation (45 atoms): 1,347 s on 32 vCPUs (AMD EPYC).", "convergence of saddles, with the descents to their ends, by B3LYP-D4 in C-PCM water, in PySCF, 3 runs (45 atoms): 1,600 to 2,527 s each on 16 vCPUs (AMD EPYC).", "relaxation of the lowest candidates by B3LYP-D4 in C-PCM water, in PySCF, 4 runs (45 atoms): 115 to 1,644 s each on 16 vCPUs (AMD EPYC).", "vibrations by B3LYP-D4 in C-PCM water, in PySCF, 10 runs (45 atoms): 1,034 to 1,734 s each on 32 vCPUs (AMD EPYC).", "def2-TZVPD single points in PySCF, in four functionals in SMD water, and in ωB97M-V also in C-PCM and a vacuum, 6 runs (45 atoms): 965 to 1,367 s each on 16 vCPUs (AMD EPYC).", "search by a learned potential (OrbMol-v2) plus a model of solvation, 3 runs (15 to 24 atoms): 20 to 1,442 s each on 16 vCPUs (AMD EPYC, Intel Xeon).", "relaxation of the lowest candidates by B3LYP-D4 in C-PCM water, in PySCF, 2 runs (21 to 24 atoms): 288 to 327 s each on 8 vCPUs (AMD EPYC, Intel Xeon).", "vibrations by B3LYP-D4 in C-PCM water, in PySCF, 2 runs (21 to 24 atoms): 338 to 399 s each on 16 vCPUs (AMD EPYC).", "search by a learned potential (OrbMol-v2) plus a model of solvation, 2 runs (3 to 9 atoms): 10 to 208 s each on 4 vCPUs (AMD EPYC).", "relaxation of the lowest candidates by B3LYP-D4 in C-PCM water, in PySCF, 3 runs (3 to 15 atoms): 17 to 57 s each on 4 vCPUs (AMD EPYC).", "vibrations by B3LYP-D4 in C-PCM water, in PySCF, 3 runs (3 to 15 atoms): 7 to 264 s each on 4 vCPUs (AMD EPYC).", "def2-TZVPD single points in PySCF, in four functionals in SMD water, and in ωB97M-V also in C-PCM and a vacuum, 5 runs (3 to 24 atoms): 18 to 461 s each on 4 vCPUs (AMD EPYC, Intel Xeon)."]}